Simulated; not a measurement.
{"formula": "CsAg2CeF8", "space_group": "I422", "property": "band gap", "method": {"name": "HSE06, without phonons or spin–orbit coupling", "program": "dft", "known_error": "In our tests HSE06 and r²SCAN disagreed on which magnets are half-metals, as on Co₂MnSi and Co₂FeSi, and we have no test of one spin's gap against measurement."}, "notes": ["HSE06 exaggerates a metal's splitting of the spins, and can make a half-metal of one that really has no such gap, or no moments.", "The calculation keeps the crystal's symmetry, so it could miss a gap that needs orbitals or charges to order, or atoms to pair.", "The remaining notes are on the crystal's structure and ground state.", "r²SCAN leaves the 4f electron of trivalent Ce at the Fermi level, which can make an insulator a metal. A partly filled 4f shell has several states in r²SCAN, and a calculation can end in one that is up to 0.1 eV per atom above the lowest.", "Without a U, r²SCAN can turn an insulating oxide or halide with moments into a metal.", "r²SCAN can give a metal moments that are too large, or that the real one lacks, and can choose the wrong order."], "caution": "The crystal's structure or ground state is in some doubt; see the notes after the results.", "values": {"band_gap_eV": 0.0, "gap_of_one_spin_eV": 3.02, "sizes_of_the_largest_moments_within_atomic_spheres_μB": {"Ag": 0.34}}, "structure": {"cell": {"a": 6.237, "c": 10.766}, "sites": [["Cs", "2a", 0, 0, 0], ["Ag", "4d", 0, 0.5, 0.25], ["Ce", "2b", 0, 0, 0.5], ["F", "16k", 0.1345, 0.2739, 0.6167]], "relaxed_in": "r²SCAN", "starting_structure": "a calculated one, made by putting other elements into a structure from the Materials Project or the Crystallography Open Database and relaxing it with the learned potential PET-OMat"}, "ground_state": {"method": "r²SCAN", "program": "dft", "energy_above_hull_meV_per_atom": 46, "band_gap_eV": 0.0, "magnetic_order": "ferromagnetic", "kind_of_order_is_decided_in_this_method": false}, "notes_on_the_results": {"notes": ["It is a half-metal in HSE06: the majority spin has a gap of 3.02 eV, with the Fermi level about 1.5 eV above the gap's lower edge.", "In r²SCAN it is a half-metal too.", "The remaining notes are on the crystal's structure and ground state.", "The magnetic order is undecided, since the lowest states are too close to rank with confidence.", "The ground state's Fermi level lies about 0.1 eV above a gap of about 0.5 eV, with 1 electron between them for every 12 atoms, and about 0.1 eV below a gap of about 0.7 eV, with 1 hole between them for every 12 atoms."]}, "run_times": {"this_property": ["HSE06 single point with band energies, 2 runs (12 atoms, 75 k-points, bands at 6 k-points, spin-polarised): 3.6 to 4.3 min each on 16 vCPUs (AMD EPYC).", "PBEsol+U single point, 2 runs (12 atoms, 16 k-points, spin-polarised): 5 to 7 s each on 4 vCPUs (Intel Xeon 6975P-C).", "PBEsol+U search for the lowest filling of the orbitals (12 atoms, 16 k-points, spin-polarised, light settings): 18 s on 4 vCPUs (Intel Xeon 6975P-C).", "Together these used 2.1 vCPU-hours."]}}